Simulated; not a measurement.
{"what": "Modifying a surface, as before an etch: added HCl, on a rearranged form of amorphous Ta₂O₅ with OH", "coverage": "8 HCl molecules in the cell, which is 6.3 per nm²", "series": "The coverage changes, through 1, 2, 4, 6 and 8 in the cell.", "method": "Plane-wave PAW DFT in our DFT code, with a smooth cutoff centred on 570 eV, a Γ-centred 2×2 mesh, a dipole correction, and Gaussian smearing of 0.02 eV, extrapolated to zero. Slabs and gases were relaxed in r²SCAN+rVV10. RPBE, rev-vdW-DF2 and HSE06 are single points on the r²SCAN+rVV10 structures and lattice, and of those only rev-vdW-DF2 has dispersion. The cell keeps the untreated lattice, so a modified layer can be strained. Energies have no zero-point, thermal or spin–orbit terms, and none is a barrier. Each slab's energy had a search for lower electronic states, spin-polarised ones included (a lighter one in HSE06). Each gas is the lowest of a few shapes, in each functional's own lowest spin, which needn't be the measured ground state.", "starting_surface": "Ta₂₄H₁₂O₆₆, over 127.0 Å². The slab was cut from a glass that the learned potential PET-MAD-S 1.6 quenched from the melt, and that r²SCAN+rVV10 relaxed to zero stress. Its lower part is held, and carries three split water molecules. That potential placed the water, and annealed the slab, and r²SCAN+rVV10 then chose among several forms. This is one patch of 1.3 nm² of one glass, whose sites differ from each other and from other patches'. All that, and any count in its name, describes the surface as it was first made. A further search with nothing added, on learned potentials and then in DFT, found a rearranged form, which is the start here. Its energy against the first, in eV a cell, is -1.00 in r²SCAN+rVV10, -0.46 in RPBE and -0.94 in rev-vdW-DF2. Back bonds broken: 5 Ta–O. New ones: 2 Ta–O. It has 2 fewer OH and 1 more H₂O. Some H has gone into the slab, down to 3.2 Å under the first form's top cation. Atoms other than H, N, O, S and halogens that lie over 1.2 Å from the first places that they best match: 1 Ta (up to 2.4 Å). A real surface needn't have this form.", "search": "Basin hopping with short anneals, on the learned potentials PET-MAD-XS and PET-MAD-S (1.6), which have no spin, tried 11,580 structures, with the added atoms on the surface, in its bonds and beneath it. From the lowest, 400 more were tried on another learned potential. The lowest from a search that began on the surface as it was first made was a start and a candidate too. The lowest structures at a neighbouring coverage (after a further search) and with other added elements were also tried here, first on a learned potential. The surface's own atoms could move, but none was added or lost. A structure didn't count if a molecule had come off (but for a hydride that hydrogen bonds hold), if two like added atoms had bonded, if one lay among the held atoms, or if it stood over 6 Å above the starting top. DFT calculated 23 of them and relaxed 17, with PET-MAD-S choosing the optimiser's steps. The lowest in this cell needn't be the real surface's form, nor one that it can reach.", "known_errors": "This surface's values haven't been checked against measurements. On elemental metals, r²SCAN+rVV10 overbound 14 measured adatoms by a mean 12% of their bonds (0.41 eV), and RPBE erred by 5%. Against nine measured enthalpies of reactions among main-group gases, the bare electronic energies were off by a mean 2% (0.16 eV) in r²SCAN+rVV10, 8% in RPBE, 5% in rev-vdW-DF2 and 2% in HSE06. Against four of tungsten's fluorides, which also lack spin–orbit coupling, r²SCAN+rVV10 overbound by a mean 7% (0.9 eV). Removal energies haven't been checked against measurements, and aren't etch rates. They can jump by several eV between coverages, with how well the hole heals. Of about 1,600 whose remaining atoms another calculation also reached, a fifth were over 10% lower with the rest in its lowest known form. RPBE's removal energies can be far below the others'. In one test each on Si, TiN and HfO₂, relaxing the slabs in RPBE at its own volume raised them by 1, 5 and 19% (up to 0.65 eV), which closed under a fifth of that difference. A second search, twice as hard and from another seed, ended over 0.05 eV a cell above or below the first in 3 of 78 plain overlayers, and in 33 of 76 rebuilt layers. Those 33 differed by a median 3% of the mean reaction energy (0.04 eV), and four by over 10%. On the same structures and one k-point, VASP differed from our DFT code by a mean 0.7% in both 173 reaction energies (0.01 eV) and 100 removal energies (0.03 eV). Lower structures can still have been missed. A rebuilt layer's shift of levels depends on the structure that its search ended in, which all the methods share. In 76 such layers a second search moved it by a mean 22% (0.24 eV) in r²SCAN+rVV10, and by up to 2 eV, with a change of sign. It moved 78 plain overlayers' shifts by a mean 4%, and seven of those by 0.05 to 0.5 eV.", "lowest_structure_in_r²SCAN+rVV10": "Back bonds broken in the cell: 4. Added atoms that lie beneath a neighbour, other than H on N, O or a halogen: 0. Atoms other than H, N, O, S and halogens that lie over 1.2 Å from the starting places that they best match: 3 Ta (up to 2.6 Å; 1 lifted by over 1.5 Å, and at most 1.8). Still whole: 0 of the 8 HCl. New bonds among the surface's own atoms: 2 Ta–O. These changes count from the rearranged start. Of the back bonds of the surface as it was first made it breaks fewer (2), so some may only undo that rearrangement. New bonds to the starting surface's terminal groups aren't counted, though those can take part. Formed, and still on the surface: 3 H₂O (2 bonded to an atom of the surface) and 1 H₃O⁺.", "reaction_energies_eV (negative is downhill)": [{"reaction": "HCl(g) → HCl(surface, split or whole)", "mean_from_the_starting_surface": {"r²SCAN+rVV10": -0.87, "RPBE": -0.38, "rev-vdW-DF2": -0.78, "HSE06": -0.65}, "methods_on_its_sign": "they agree", "mean_from_6_to_8_in_the_cell": {"r²SCAN+rVV10": -0.6, "RPBE": -0.33, "rev-vdW-DF2": -0.59, "HSE06": -0.45}}], "taking_off_an_atom": {"about": "The energy to take one atom of the surface into the gas, alone or with ligands from within 5 Å. PET-MAD-S ranked up to 12 unlike atoms that have enough within that reach, mostly with only their own and the nearest others, and DFT relaxed what the easiest of those left behind. That had no further search, so each value is an upper bound on its reaction's energy in this cell. A lone atom was taken from a modified site. Bonds and moves are net changes, since a like atom can drop into the hole. Only these products were tried.", "from_this_surface": [{"leaves_as": "TaCl₅(g)", "its_unpaired_electrons_in_r²SCAN+rVV10": 0, "energy_eV": {"r²SCAN+rVV10": 4.11, "RPBE": 1.31, "rev-vdW-DF2": 3.52, "HSE06": 2.75}, "methods_on_the_sign": "they agree", "bonds_cut": {"Ta–Cl": 2, "Ta–O": 4}, "net_bonds_gained_by_the_rest": {"Ta–O": -1}, "its_ligands": "It had 2 of its 5 ligands, and took 3 from other atoms.", "atoms_tried": 2, "largest_move_of_the_rest_Å": 5.28}, {"leaves_as": "H₂O(g)", "its_unpaired_electrons_in_r²SCAN+rVV10": 0, "energy_eV": {"r²SCAN+rVV10": 0.78, "RPBE": 0.4, "rev-vdW-DF2": 0.75, "HSE06": 0.62}, "methods_on_the_sign": "they agree", "its_ligands": "It had 2 of its 2 ligands already.", "atoms_tried": 8, "largest_move_of_the_rest_Å": 0.74}]}, "the_modified_layer": {"about": "All in r²SCAN+rVV10, as means over each group. For the surface's own atoms, two numbers are the values before and after the modification. Bonds are judged by distance. A back bond joins two of the starting surface's atoms, other than H and terminal groups, and counts as broken once it's 25% longer or another atom has gone into it. ICOHP (more negative for a stronger covalent bond, and not a bond energy) and the bond order ICOBI come from our DFT code's own, still provisional projection, and compare only between bonds of the same elements. Bader's charges are left out where their basins are in doubt. Löwdin's depend on the projection, and show only trends.", "added_atoms": [{"atoms": "7 Cl, bonded to 1 Ta", "height_over_those_Å": 1.55, "Bader_charge_e": -0.63, "Löwdin_charge_e": -0.37, "Cl–Ta": {"length_Å": 2.435, "range_Å": [2.32, 2.55], "ICOHP_eV": -4.27, "ICOBI": 0.69}}, {"atoms": "1 Cl, held by hydrogen bonds alone", "Bader_charge_e": -0.7, "Löwdin_charge_e": -0.49}, {"atoms": "8 H, bonded to 1 O", "height_over_those_Å": -0.01, "Bader_charge_e": 0.63, "Löwdin_charge_e": 0.39, "H–O": {"length_Å": 0.998, "range_Å": [0.97, 1.05], "ICOHP_eV": -8.61, "ICOBI": 0.68}}], "lowest_and_highest_added_atom_over_the_starting_top_Å": [-6.63, 0.55], "mean_distance_to_the_nearest_like_added_atom_Å": {"H": 2.5, "Cl": 3.38}, "the_surface's_atoms": [{"atoms": "4 O, bonded to 1 H of the added atoms", "rise_Å": 0.13, "Bader_charge_e": [-1.18, -1.22], "change_of_Löwdin_charge_e": -0.01, "back_bonds_an_atom": {"before": 1.0, "kept": 0.8, "broken": 0.2}, "kept_back_bonds": {"to": "Ta", "length_Å": [1.908, 2.057], "ICOHP_eV": [-7.28, -5.35], "ICOBI": [0.951, 0.69]}}, {"atoms": "2 lifted O, bonded to 2 H of the added atoms", "rise_Å": 2.97, "Bader_charge_e": [-1.21, -1.24], "change_of_Löwdin_charge_e": 0.12, "back_bonds_an_atom": {"before": 1.0, "kept": 0.5, "broken": 0.5}, "kept_back_bonds": {"to": "Ta", "length_Å": [1.911, 2.117], "ICOHP_eV": [-7.33, -4.21], "ICOBI": [0.927, 0.472]}}, {"atoms": "2 Ta, bonded to 1 Cl of the added atoms", "rise_Å": 0.14, "Bader_charge_e": [2.98, 3.02], "change_of_Löwdin_charge_e": -0.05, "back_bonds_an_atom": {"before": 5.0, "kept": 5.0}, "kept_back_bonds": {"to": "O", "length_Å": [1.942, 1.975], "ICOHP_eV": [-6.84, -6.26], "ICOBI": [0.885, 0.785]}}, {"atoms": "1 lifted Ta, bonded to 1 Cl of the added atoms", "rise_Å": 1.78, "Bader_charge_e": [3.02, 2.99], "change_of_Löwdin_charge_e": -0.06, "back_bonds_an_atom": {"before": 5.0, "kept": 4.0, "broken": 1.0, "new": {"O": 1.0}}, "kept_back_bonds": {"to": "O", "length_Å": [1.957, 1.978], "ICOHP_eV": [-6.74, -6.17], "ICOBI": [0.857, 0.776]}}, {"atoms": "2 Ta, bonded to 2 Cl of the added atoms", "rise_Å": 0.67, "Bader_charge_e": [3.08, 2.94], "change_of_Löwdin_charge_e": -0.16, "back_bonds_an_atom": {"before": 4.5, "kept": 3.5, "broken": 1.0}, "kept_back_bonds": {"to": "O", "length_Å": [1.972, 1.94], "ICOHP_eV": [-6.21, -6.86], "ICOBI": [0.752, 0.898]}}], "broken_back_bonds_in_the_cell": 4, "held_by_hydrogen_bonds_alone": {"H₂O": 1, "H₃O⁺": 1, "Cl⁻": 1}}, "levels_eV": {"about": "The edges are the highest filled and lowest empty levels on the mesh, from the vacuum over the top face. The whole slab's are often states of its untreated back, so the upper half's take only levels with a third or more of their weight above about the starting slab's middle, and can jump by 1 eV or more as a level crosses that share. They are a thin slab's, which may be surface states, and aren't the bulk's ionisation energy or electron affinity.", "edges": {"r²SCAN+rVV10": {"before": {"whole_slab": [-7.5, -3.76], "upper_half": [-7.5, -3.62]}, "after": {"whole_slab": [-7.63, -4.31], "upper_half": [-7.63, -4.31]}}, "HSE06": {"before": {"whole_slab": [-8.31, -3.5], "upper_half": [-8.31, -3.35]}, "after": {"whole_slab": [-8.21, -3.99], "upper_half": [-8.21, -3.99]}}}, "rise_of_the_vacuum_level_over_the_held_atoms'_potential": {"r²SCAN+rVV10": 0.32, "RPBE": 0.38, "rev-vdW-DF2": 0.33, "HSE06": 0.25}}, "other_structures": {"others_that_r²SCAN+rVV10_relaxed_to_within_0.01_to_0.2_eV_a_cell": 4, "some_with_other_sites_or_bonds (which needn't be the next lowest)": [{"r²SCAN+rVV10_energy_above_this_one_eV_a_cell": 0.2, "added_atoms": "7 H bonded to 1 O; 6 Cl bonded to 1 Ta; 1 Cl bonded to 1 H; 1 Cl bonded to 2 Ta; 1 H bonded to 1 Cl. Broken bonds of the surface's own: 4. New ones: 1."}, {"r²SCAN+rVV10_energy_above_this_one_eV_a_cell": 1.18, "added_atoms": "7 H bonded to 1 O; 5 Cl bonded to 1 Ta; 2 Cl held by hydrogen bonds alone; 1 Cl bonded to 1 H; 1 H bonded to 1 Cl. Broken bonds of the surface's own: 0."}]}, "structure": {"about": "Relaxed in r²SCAN+rVV10, in Cartesian Å, and without its 23 deepest atoms.", "cell": [[11.128, 0.0, 0.0], [-0.443, 11.412, 0.0], [0.0, 0.0, 32.0]], "added": ["H 5.90 8.59 15.10", "H 4.34 8.82 14.72", "Cl 7.17 11.34 14.69", "Cl 7.24 7.68 14.28", "Cl 4.71 0.65 14.12", "H 7.14 5.65 13.99", "H 6.01 4.44 13.90", "H 3.98 4.26 13.73", "Cl 9.85 4.27 13.53", "Cl 3.29 7.96 13.38", "H 3.11 0.84 12.93", "H 6.24 9.11 12.69", "Cl 10.73 0.94 12.59", "Cl 2.68 4.65 11.99", "Cl 0.55 9.52 11.76", "H 8.09 10.37 7.92"], "others": ["O 5.04 9.12 15.40", "H 5.23 10.07 15.24", "H 4.62 3.00 14.37", "O 4.68 3.97 14.34", "H 8.92 10.38 14.13", "H 8.76 8.89 13.72", "O 6.96 4.74 13.65", "O 9.30 9.70 13.54", "O 7.34 2.15 12.59", "Ta 6.63 0.38 12.47", "O 5.58 9.71 12.28", "H 1.69 1.00 12.20", "Ta 8.08 3.83 12.09", "O 2.66 1.05 12.08", "O 7.72 11.12 11.62", "Ta 9.50 10.34 11.47", "O 5.66 7.12 11.37", "O 8.33 5.76 11.24", "Ta 4.23 8.50 11.16", "O 5.35 0.76 11.15", "O 8.93 8.56 11.13", "O 6.42 4.17 11.06", "O 3.21 10.09 11.05", "O 0.17 6.50 10.93", "O 9.22 3.17 10.73", "O 2.98 7.22 10.52", "H 4.04 3.10 10.41", "Ta 6.55 5.90 10.34", "Ta 3.62 0.38 10.25", "Ta 9.66 7.04 10.15", "Ta 1.76 5.86 10.04", "O 3.72 2.42 9.80", "O 0.77 3.96 9.78", "O 9.84 11.01 9.73", "O 1.84 0.96 9.65", "O 4.86 8.90 9.37", "O 7.73 6.95 9.08", "O 9.87 5.41 9.05", "Ta 9.97 3.57 9.03", "O 2.94 4.59 8.95", "O 5.41 5.57 8.85", "O 10.32 8.04 8.77", "Ta 1.93 2.76 8.69", "O 1.05 10.00 8.68", "O 3.81 11.14 8.61", "O -0.03 2.03 8.61", "O 7.97 3.46 8.55", "O 1.33 6.75 8.45", "O 7.76 9.51 8.24", "Ta -0.19 11.40 8.24", "Ta 4.37 9.52 7.62", "Ta 0.81 8.44 7.55", "Ta 4.35 4.63 7.55", "O 2.81 8.55 7.39", "Ta 7.49 7.90 7.37", "O 1.76 1.00 7.23", "O 1.22 3.88 7.19", "O 3.56 2.83 7.17", "O 9.65 0.66 7.04", "O 10.44 9.96 7.01", "O 5.70 8.03 6.97", "O 9.86 3.81 6.90", "Ta 7.89 4.03 6.81", "O 5.81 10.59 6.65", "O 5.95 4.17 6.62", "O 8.09 5.99 6.47", "O 3.65 5.79 6.38", "O -0.25 7.55 6.13", "O 3.43 10.75 5.92", "O 8.51 8.42 5.82", "Ta 3.03 1.44 5.81", "O 1.23 9.53 5.71", "O 7.92 2.58 5.66", "Ta 0.37 3.85 5.55", "Ta 9.22 1.09 5.33", "O 4.87 1.62 5.15", "Ta 10.50 9.31 5.04", "Ta 5.84 0.00 5.03", "O 1.93 2.64 4.96"]}, "run_times": ["r²SCAN+rVV10 relaxation of the starting surface in our DFT code, with other functionals' single points, 2 runs (102 atoms): 768 to 1,795 s each on 16 vCPUs (AMD EPYC, AMD EPYC 9755).", "r²SCAN+rVV10 relaxations of a gas in our DFT code, with other functionals' single points, 3 runs (2 to 6 atoms): 218 to 800 s each on 8 vCPUs (AMD EPYC).", "relaxations with the treatment undone, on the learned potential PET-MAD-S (1.6): 40 s on 16 vCPUs (AMD EPYC 9755).", "HSE06 single points in our DFT code, from r²SCAN+rVV10's states, 2 runs (102 to 118 atoms): 68 to 144 s each on one H100.", "basin hopping on the learned potentials PET-MAD-XS and PET-MAD-S (1.6), 3 runs (118 atoms): 3,552 to 5,995 s each on 16 vCPUs (AMD EPYC, Intel Xeon).", "random changes to structures, with no calculation, 2 runs: 7 to 9 s each on 4 vCPUs (AMD EPYC).", "relaxations with a learned potential, and not DFT, 4 runs (118 atoms): 2 to 47 s each on one shared H100.", "r²SCAN+rVV10 relaxations of a coverage's candidates in our DFT code, with other functionals' single points, 2 runs (118 atoms): 3,392 to 6,723 s each on 16 vCPUs (AMD EPYC 9755, Intel Xeon 6975P-C).", "r²SCAN+rVV10 relaxations of the surfaces that products leave behind, in our DFT code, with other functionals' single points (115 atoms): 3,407 s on 16 vCPUs (AMD EPYC 9755)."]}